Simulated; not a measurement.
{"formula": "NaLiMgGe", "space_group": "F-43m", "property": "band gap", "method": {"name": "HSE06, without phonons or spin–orbit coupling, but for the values that name the coupling", "program": "dft", "known_error": "In our tests on 27 semiconductors to which it gave under 1 eV, HSE06 missed the measured gap by 0.2 eV on average."}, "notes": ["In our tests on 16 gaps under 4 eV, HSE06 with the coupling was 0.2 eV narrower than measured on average, and it can be 1 eV narrower in an ionic crystal."], "values": {"band_gap_eV": 0.28, "gap_type": "indirect", "valence_top_at": "Γ", "conduction_bottom_at": "X", "least_direct_gap_eV": 1.01, "least_direct_gap_at": "Γ", "band_gap_with_spin_orbit_eV": 0.22}, "structure": {"cell": {"a": 6.66}, "sites": [["Na", "4a", 0, 0, 0], ["Li", "4c", 0.25, 0.25, 0.25], ["Mg", "4d", 0.75, 0.75, 0.75], ["Ge", "4b", 0.5, 0.5, 0.5]], "relaxed_in": "r²SCAN", "starting_structure": "a calculated one from the Alexandria database"}, "ground_state": {"method": "r²SCAN", "program": "dft", "energy_above_hull_meV_per_atom": 51, "band_gap_eV": 0.27, "magnetic_order": "none"}, "notes_on_the_results": {"notes": ["The gap with spin–orbit coupling is HSE06's, less the 0.06 eV that the coupling takes from the gap in r²SCAN on this structure."]}, "run_times": {"this_property": ["HSE06 single point with band energies (4 atoms, 6×6×6 k-mesh, bands at 1 k-point): 19 s on 16 vCPUs (Intel Xeon).", "r²SCAN+SOC single point with band energies (4 atoms, 6×6×6 k-mesh, with a search for the band edges over many further k-points): 14 s on 4 vCPUs (Intel Xeon).", "Together these used 6.0 vCPU-minutes.", "Of these, the runs added for a study of the band edges with spin–orbit coupling (methods run: r²SCAN+SOC) used 56 vCPU-seconds.", "A calculation may also rest on runs that weren't added for it."]}}